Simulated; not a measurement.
{"formula": "Ca4Au3Ge", "space_group": "Pmm2", "property": "relaxed structure and formation energy", "method": {"name": "r²SCAN", "program": "dft", "known_error": "On alloys and other crystals with few anions or none in our tests, it missed measured formation enthalpies by 0.05 eV per atom and volumes by 1.5% on average. Its competing phases and elements may have used any of our builds. Put on one zero, their energies agreed within 0.13 meV per atom in nine of ten, but about one magnetic run in fifty ended in another state."}, "notes": ["A learned potential took the relaxation's first steps, and DFT finished it. No distortion of lower symmetry was looked for, except any that an order of spins or orbitals brings, so the crystal may be unstable against one.", "The values with spin–orbit coupling rest on a further run, with no atom moved. All the others leave it out.", "The hull is built from a list of measured and predicted phases of these elements, in the same method. Most of those were relaxed by a learned potential and then loosely by DFT, which in a few left the potential's cell as it was.", "In our tests the cohesive energies of 22 transition metals missed by 0.4 eV per atom on average, and a compound carries its elements' errors in proportion.", "The states at the Fermi level are averaged over about 0.1 eV.", "A label such as Ca1 counts that element's sites, in the structure's order.", "The formation energy is relative to fcc Ca, fcc Au and diamond Ge."], "structure": {"cell": {"a": 3.957, "b": 4.562, "c": 11.105}, "sites": [["Ca", "1a", 0, 0, 0], ["Ca", "1b", 0, 0.5, 0.2764], ["Ca", "1c", 0.5, 0, 0.4923], ["Ca", "1d", 0.5, 0.5, 0.7804], ["Au", "1a", 0, 0, 0.7163], ["Au", "1b", 0, 0.5, 0.5591], ["Au", "1c", 0.5, 0, 0.2144], ["Ge", "1d", 0.5, 0.5, 0.0578]], "relaxed_in": "r²SCAN", "before_relaxation": {"source": "a calculated one from the Alexandria database", "space_group": "Pmm2", "cell": {"a": 3.982, "b": 4.609, "c": 11.175}, "sites": [["Ca", "1a", 0, 0, 0], ["Ca", "1b", 0, 0.5, 0.275], ["Ca", "1c", 0.5, 0, 0.4916], ["Ca", "1d", 0.5, 0.5, 0.7815], ["Au", "1a", 0, 0, 0.7183], ["Au", "1b", 0, 0.5, 0.5563], ["Au", "1c", 0.5, 0, 0.2134], ["Ge", "1d", 0.5, 0.5, 0.0577]]}}, "values": {"formation_energy_eV_per_atom": -0.788, "energy_above_hull_meV_per_atom": 41, "cohesive_energy_eV_per_atom": 3.6, "band_gap_eV": 0.0, "states_at_fermi_level_per_eV_per_atom": 0.48, "unenhanced_sommerfeld_coefficient_mJ_per_K2_per_mol_of_atoms": 1.13, "density_g_per_cm3": 6.83, "volume_Å3_per_atom": 25.06, "magnetic_order": "none", "formation_energy_with_spin_orbit_eV_per_atom": -0.792, "band_gap_with_spin_orbit_eV": 0.0, "states_at_fermi_level_with_spin_orbit_per_eV_per_atom": 0.49, "dimensions_of_bonding": 3, "is_polar": true, "nearest_neighbours_Å": {"Au–Au": 2.87, "Au–Ge": 2.87, "Ca–Ge": 3.08, "Ca–Au": 3.09}, "neighbours": {"Ca1": "4 Ge at 3.09 Å, 3 Au (2 at 3.10 and 1 at 3.15 Å) and 8 Ca (2 at 3.82, 4 at 3.88 and 2 at 3.96 Å)", "Ca2": "5 Au (4 at 3.10 and 1 at 3.14 Å), 2 Ge at 3.13 Å and 8 Ca (2 at 3.82, 4 at 3.85 and 2 at 3.96 Å)", "Ca3": "7 Au (1 at 3.09, 4 at 3.11 and 2 at 3.18 Å) and 8 Ca (4 at 3.85, 2 at 3.93 and 2 at 3.96 Å)", "Ca4": "1 Ge at 3.08 Å, 6 Au (4 at 3.10 and 2 at 3.16 Å) and 8 Ca (4 at 3.88, 2 at 3.93 and 2 at 3.96 Å)", "Au1 and Au2": "2 Au at 2.87 Å and 7 Ca at 3.10 to 3.18 Å", "Au3": "2 Ge at 2.87 Å and 7 Ca (1 at 3.09 and 6 at 3.10 Å)", "Ge": "2 Au at 2.87 Å and 7 Ca (1 at 3.08, 4 at 3.09 and 2 at 3.13 Å)"}, "shortest_distances_of_other_pairs_Å": {"Ge–Ge": 3.96}, "lowest_mixture_of_other_formulas": [{"formula": "CaAu", "space_group": "P2_1/m", "share_of_atoms": 0.75, "formation_energy_eV_per_atom": -0.853, "structure_is_by_analogy": true}, {"formula": "CaGe", "space_group": "Cmcm", "share_of_atoms": 0.25, "formation_energy_eV_per_atom": -0.757, "structure_is_from": "the Materials Project"}], "energy_above_that_mixture_meV_per_atom": 41}, "notes_on_the_results": {"notes": ["Another structure of this formula, one from Alexandria in space group I4/mmm, lies 9 meV per atom above the crystal.", "No lower state came from starting with parallel spins."]}, "run_times": {"relaxation_and_ground_state": ["The learned potential PET-MAD, first guess at the structure, which DFT may not use (8 atoms): 15 s on 4 vCPUs (AMD EPYC).", "r²SCAN single point, 5 runs (8 atoms): from 10 s (168 k-points, light settings) to 37 s (50 k-points, spin-polarised) on 4 vCPUs, summing to 1.8 min.", "r²SCAN relaxation (8 atoms, 192 k-points, 5 steps): 18 s on 16 vCPUs (Intel Xeon).", "r²SCAN single point with band energies (8 atoms, 240 k-points, bands at 225 k-points): 32 s on 16 vCPUs (Intel Xeon).", "r²SCAN single point with density of states (8 atoms, 120 k-points, 960-point k-mesh for the density of states): 36 s on 16 vCPUs (Intel Xeon).", "r²SCAN+SOC single point with density of states (8 atoms, 120 k-points, 960-point k-mesh for the density of states): 83 s on 16 vCPUs (Intel Xeon).", "Together these used 53 vCPU-minutes."]}}